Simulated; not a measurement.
{"formula": "KOsF8", "space_group": "P4/nmm", "property": "relaxed structure and formation energy", "method": {"name": "r²SCAN", "program": "dft", "known_error": "On oxides and halides in our tests, it missed measured formation enthalpies by 0.07 eV per atom and volumes by 1% on average. Its competing phases and elements may have used any of our builds. Put on one zero, their energies agreed within 0.13 meV per atom in nine of ten, but about one magnetic run in fifty ended in another state."}, "notes": ["A learned potential took the relaxation's first steps, and DFT finished it. No distortion of lower symmetry was looked for, except any that an order of spins or orbitals brings, so the crystal may be unstable against one.", "The values with spin–orbit coupling rest on a further run, with no atom moved and the spins started along c. All the others leave it out.", "The hull is built from a list of measured and predicted phases of these elements, in the same method. Most of those were relaxed by a learned potential and then loosely by DFT, which in a few left the potential's cell as it was.", "In our tests the cohesive energies of 22 transition metals missed by 0.4 eV per atom on average, and a compound carries its elements' errors in proportion.", "A label such as F1 counts that element's sites, in the structure's order.", "The formation energy is relative to bcc K, hcp Os and F₂ molecules.", "Our list of phases has no other structure of this formula, so none was compared.", "Its gap is called direct or indirect in the zone of the magnetic cell, which is twice as large as the crystal's primitive cell and folds its bands.", "The magnetic orders were compared without spin–orbit coupling, which is strong on Os, and can change which is lowest.", "r²SCAN can choose the wrong magnetic order, or give one to a crystal that really has none."], "caution": "Some of these results are doubtful; see the notes after them.", "structure": {"origin_choice": 2, "cell": {"a": 7.34, "c": 4.931}, "sites": [["K", "2a", 0.75, 0.25, 0], ["Os", "2c", 0.25, 0.25, 0.3884], ["F", "8i", 0.25, 0.0303, 0.5896], ["F", "8j", 0.0955, 0.0955, 0.1787]], "relaxed_in": "r²SCAN", "before_relaxation": {"source": "a guess, made by putting other elements into another crystal's structure, and relaxing or resizing it with learned potentials", "space_group": "P4/nmm", "origin_choice": 2, "cell": {"a": 7.331, "c": 4.965}, "sites": [["K", "2a", 0.75, 0.25, 0], ["Os", "2c", 0.25, 0.25, 0.3836], ["F", "8i", 0.25, 0.0302, 0.5843], ["F", "8j", 0.0955, 0.0955, 0.1738]]}}, "values": {"formation_energy_eV_per_atom": -2.082, "energy_above_hull_meV_per_atom": 0, "cohesive_energy_eV_per_atom": 3.68, "band_gap_eV": 1.4, "gap_is_direct": false, "least_direct_gap_eV": 1.41, "density_g_per_cm3": 4.77, "volume_Å3_per_atom": 13.28, "magnetic_order": "antiferromagnetic", "kind_of_order_is_decided_in_this_method": true, "net_moment_μB_per_formula_unit": 0.0, "formation_energy_with_spin_orbit_eV_per_atom": -2.08, "band_gap_with_spin_orbit_eV": 1.35, "dimensions_of_bonding": 3, "is_polar": false, "nearest_neighbours_Å": {"Os–F": 1.89, "K–F": 2.89}, "neighbours": {"K": "12 F (4 at 2.89 and 8 at 2.91 Å)", "Os": "8 F (4 at 1.89 and 4 at 1.91 Å) [OsF₈ square antiprism]", "F1": "1 Os at 1.89 Å and 1 K at 2.89 Å", "F2": "1 Os at 1.91 Å and 2 K at 2.91 Å"}, "lowest_mixture_of_other_formulas": [{"formula": "K2OsF8", "space_group": "Pnma", "share_of_atoms": 0.55, "formation_energy_eV_per_atom": -2.392, "structure_is_by_analogy": true}, {"formula": "OsF7", "space_group": "P-1", "share_of_atoms": 0.4, "formation_energy_eV_per_atom": -1.717, "structure_is_by_analogy": true}, {"formula": "F2", "space_group": "C2/c", "share_of_atoms": 0.05, "formation_energy_eV_per_atom": -0.048, "structure_is_from": "the Materials Project"}], "energy_above_that_mixture_meV_per_atom": -77}, "notes_on_the_results": {"notes": ["The relaxed crystal is itself among the listed phases, one built by analogy with a form of CsReF₈.", "Without a U, the gap in r²SCAN of a compound with moments on an open d shell can be several times too narrow."]}, "run_times": {"relaxation_and_ground_state": ["The learned potential PET-MAD, first guess at the structure, which DFT may not use (20 atoms): 10 s on 4 vCPUs (Intel Xeon).", "r²SCAN single point, 8 runs (20 atoms): from 11 s (45 k-points, light settings) to 26 s (45 k-points, spin-polarised, light settings) on 4 vCPUs (Intel Xeon), summing to 2.5 min.", "r²SCAN single point, 8 runs (spin-polarised): from 7 s (40 atoms, 24 k-points, light settings) to 34 s (40 atoms, 72 k-points) on 16 vCPUs, summing to 2.1 min.", "r²SCAN relaxation (20 atoms, 48 k-points, spin-polarised, 6 steps): 16 s on 16 vCPUs (Intel Xeon).", "r²SCAN single point with band energies, 3 runs (40 atoms, spin-polarised): from 9 s (18 k-points, bands at 12 k-points) to 44 s (72 k-points, bands at 27 k-points) on 16 vCPUs, summing to 70 s.", "r²SCAN+SOC single point with band energies (40 atoms, 18 k-points, bands at 12 k-points): 65 s on 16 vCPUs (Intel Xeon).", "Together these used 84 vCPU-minutes."]}}